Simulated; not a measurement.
{"formula": "AgVF6", "space_group": "P4_2/mcm", "property": "Seebeck coefficient against doping and temperature", "of": {"carriers": "electrons"}, "method": {"name": "Boltzmann equation at a constant relaxation time, on HSE06's bands with spin–orbit coupling, as our own script fitted them to its levels and r²SCAN's", "program": "The DFT code and BoltzTraP2 26.3.1", "known_error": "In our only tests with gaps over 1 eV in r²SCAN, on three oxides and TiCoSb, whose gaps reach 2.2 eV, it fell short of all 14 measured coefficients, typically by a third. Our checks add no k-points between the lines that a note describes, so a value can occasionally be off by several times what they show, above all where many bands cross near an edge, as in a supercell."}, "notes": ["Each mass is that of one parabolic band with as many electrons and the same conductivity or Seebeck coefficient.", "The values without an axis are for grains of all orientations side by side.", "While one sign of carrier conducts, the coefficient depends on how the relaxation time changes with energy, and not on its length. The second set of values has scattering in proportion to the density of states, which in doped crystals missed measurements by more, nearly always falling short, and sometimes had the wrong sign.", "Doping only moves the Fermi level in the static crystal's bands, which is crude at 10²¹ per cm³. Phonon drag and polarons are left out, and whether the crystal can be so doped or so heated isn't calculated.", "The remaining notes are on the crystal's structure and ground state.", "r²SCAN puts Cu's and Ag's filled d levels too high, so such a compound's gap is typically 1 to 2 eV too narrow, and can close."], "caution": "Some of these results are doubtful; see the notes after them.", "structure": {"cell": {"a": 4.79, "c": 9.139}, "sites": [["Ag", "2b", 0, 0, 0.25], ["V", "2c", 0.5, 0.5, 0], ["F", "4i", 0.236, 0.236, 0], ["F", "8o", 0.3128, 0.3128, 0.3624]], "relaxed_in": "r²SCAN", "starting_structure": "a guess, made by putting other elements into another crystal's structure, and relaxing or resizing it with learned potentials"}, "values": {"net_doping_per_cm3": [1e+18, 1e+19, 1e+20, 1e+21], "seebeck_coefficient_microvolt_per_K": {"300 K": [-846, -648, -450, -254], "600 K": [-901, -702, -504, -305], "900 K": [-922, -724, -525, -326]}, "seebeck_coefficient_with_scattering_by_density_of_states_microvolt_per_K": {"300 K": [-758, -560, -362, -173], "600 K": [-860, -662, -464, -267], "900 K": [-902, -704, -506, -308]}, "seebeck_coefficient_by_axis_microvolt_per_K": {"a": {"300 K": [-859, -660, -462, -269], "600 K": [-914, -716, -518, -319], "900 K": [-932, -734, -535, -336]}, "c": {"300 K": [-836, -638, -440, -242], "600 K": [-887, -689, -490, -291], "900 K": [-911, -713, -514, -315]}}, "conductivity_over_relaxation_time_1e18_per_ohm_m_s": {"300 K": [0.001, 0.01, 0.1, 0.94], "600 K": [0.00052, 0.0052, 0.052, 0.5], "900 K": [0.00035, 0.0035, 0.035, 0.34]}, "conductivity_over_relaxation_time_by_axis_1e18_per_ohm_m_s": {"a": {"300 K": [0.00067, 0.0067, 0.066, 0.63], "600 K": [0.00039, 0.0039, 0.039, 0.38], "900 K": [0.00027, 0.0027, 0.027, 0.27]}, "c": {"300 K": [0.0017, 0.017, 0.17, 1.6], "600 K": [0.00079, 0.0079, 0.078, 0.75], "900 K": [0.0005, 0.005, 0.05, 0.48]}}, "fermi_level_above_the_conduction_band_bottom_eV": {"300 K": [-0.2, -0.14, -0.08, -0.02], "600 K": [-0.46, -0.34, -0.22, -0.1], "900 K": [-0.73, -0.55, -0.38, -0.2]}, "conductivity_mass_in_electron_masses": {"300 K": [28, 28, 28, 30], "600 K": [54, 54, 54, 56], "900 K": [81, 81, 81, 83]}, "seebeck_mass_in_electron_masses": {"300 K": [15, 15, 15, 15], "600 K": [12, 12, 12, 11], "900 K": [9.2, 9.2, 9.2, 9.0]}, "highest_power_factor_over_relaxation_time_1e10_W_per_m_K2_s": {"300 K": 6.1, "600 K": 4.7, "900 K": 3.6}, "doping_at_that_power_factor_per_cm3": {"300 K": 1e+21, "600 K": 1e+21, "900 K": 1e+21}, "seebeck_coefficient_at_that_power_factor_microvolt_per_K": {"300 K": -254, "600 K": -305, "900 K": -326}, "gap_of_these_bands_eV": 2.4}, "ground_state": {"method": "r²SCAN", "program": "dft", "energy_above_hull_meV_per_atom": 7, "magnetic_order": "none"}, "notes_on_the_results": {"notes": ["The electrons are so heavy that they may hop rather than move in bands, which the calculation assumes.", "The bands are r²SCAN's, corrected by a fit to HSE06's own levels at 36 k-points. Near the edges the fit misses a point that is left out of it by about 2 meV, on average.", "The bands have a gap of 2.40 eV, against a gap of 1.23 eV in r²SCAN with spin–orbit coupling.", "Within 0.3 eV of their bottom, the conduction bands have minima at M (one valley), at X (2 valleys, 0.02 eV higher), at M (one valley, shared by 2 bands, 0.04 eV higher), at A (one valley, 0.11 eV higher) and further off at other points. Valleys with a barrier of under 15 meV between them count as one. Where two bands cross, the interpolation can make the crossing look like a valley.", "The sums count the calculated bands' states within 1.2 eV of the band edges, with BoltzTraP2's limit on the Fermi function's argument (fd._FD_XMAX) set to 60. For the second set, our script finds the mean squared velocity at each energy in bins of 0.005 meV, on up to eight randomly shifted k-meshes.", "BoltzTraP2 interpolated the bands from 140 k-points that symmetry leaves distinct, and misses further points near the edges by about 1 meV. The crystal's lattice planes lie up to 9.1 Å apart, so each k-point near a band edge was put on a line of 12 across the zone, at right angles to those planes. As a check, the sums were repeated with lines of half as many, and with a Fourier series that is smoother from one line to the next, each time with other random shifts. That changes the given tables of Seebeck coefficients and conductivities by 2% or less, with a coefficient's size taken as at least 86 μV/K and at most 500.", "The highest power factor is sought among the dopings of 10¹⁷ to 10²¹ per cm³ that give the coefficient the carriers' own sign, and leave the Fermi level within 0.5 eV of the gap. At 300, 600 and 900 K it is still rising at one of those limits.", "The remaining notes are on the crystal's structure and ground state.", "The crystal lies 7 meV per atom above another structure of this formula, one from Alexandria in space group R-3."]}, "run_times": {"this_property": ["r²SCAN+SOC single point with band energies, 4 runs (16 atoms, 75 k-points): from 7 s (bands at 6 k-points) to 22 s (bands at 35 k-points) on 16 vCPUs (Intel Xeon), summing to 60 s.", "Gaussian-process model of a hybrid's correction to the bands, 3 runs: 1 to 2 s each on 4 vCPUs (AMD EPYC), summing to 4 s.", "HSE06+SOC single point with band energies, 2 runs (16 atoms, 18 k-points, light settings): 99 s (bands at 12 k-points) and 3.4 min (bands at 18 k-points) on 16 vCPUs (Intel Xeon).", "r²SCAN+SOC single point with band energies, 2 runs (16 atoms, 75 k-points): 20 s (bands at 54 k-points) and 27 s (bands at 55 k-points) on 16 vCPUs (Intel Xeon).", "BoltzTraP2, band interpolation and Boltzmann transport, 3 runs (16 atoms, 16 bands): from 27 s (77 irreducible k-points) to 37 s (140 irreducible k-points) on 4 vCPUs (AMD EPYC), summing to 94 s.", "BoltzTraP2, band interpolation and search for valleys (16 atoms, 16 bands, 37 irreducible k-points): 4 s on 4 vCPUs (AMD EPYC).", "Together these used 1.9 vCPU-hours."]}}